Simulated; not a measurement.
{"formula": "Cs2ThI5Cl", "space_group": "I4mm", "property": "refractive index and optical absorption", "method": {"name": "r²SCAN+rVV10 by independent particles, moved to HSE06's gap, without excitons, local fields, phonons or spin–orbit coupling", "program": "dft", "known_error": "In our tests on 54 crystals with direct gaps over 1.2 eV, it missed the refractive index measured below the gap by 3% on average, while Abbe numbers were about a quarter too high, and absorption near the edge was often only half the measured."}, "notes": ["If p, d or f levels of I form a band edge, spin–orbit coupling mixes them, which can brighten a weak or forbidden transition, though not one that parity forbids, and can shrink the spread between polarisations.", "The onsets share the error of HSE06's gap. In our tests on 150 semiconductors to which it gave 1 to 4 eV, HSE06 missed the measured gap by 0.3 eV on average, and was up to about 1 eV too narrow in ionic ones.", "The remaining notes are on the crystal's structure and ground state.", "The gap of a halide in r²SCAN+rVV10 is typically 25 to 35% too narrow, by our tests.", "With spin–orbit coupling a gap in r²SCAN+rVV10 is usually too narrow, so it needn't be nearer the real one than the gap without."], "caution": "Some of these results are doubtful; see the notes after them.", "values": {"refractive_index_at_long_wavelengths": 1.95, "electronic_permittivity": 3.78, "refractive_index_at_589_nm": 2.02, "refractive_index_at_589_nm_by_polarisation": {"across c": 2.03, "along c": 1.99}, "birefringence_at_long_wavelengths": 0.034, "birefringence_at_589_nm": 0.041, "abbe_number": 17, "onset_of_direct_absorption_at_1_per_μm_eV": 3.99, "onset_above_band_gap_eV": 0.2, "onset_of_direct_absorption_at_10_per_μm_eV": 4.21, "direct_absorption_at_589_nm_per_μm": 0, "efficiency_of_an_ideal_solar_cell_0.5_μm_thick_by_direct_absorption_percent": 0.0}, "structure": {"cell": {"a": 8.465, "c": 11.425}, "sites": [["Cs", "4b", 0, 0.5, 0], ["Th", "2a", 0, 0, 0.2431], ["I", "2a", 0, 0, 0.51], ["I", "8c", 0.2564, 0.2564, 0.2523], ["Cl", "2a", 0, 0, 0.0121]], "relaxed_in": "r²SCAN+rVV10", "starting_structure": "a calculated one from the Alexandria database"}, "ground_state": {"method": "r²SCAN+rVV10", "program": "dft", "energy_above_hull_meV_per_atom": 13, "magnetic_order": "none"}, "notes_on_the_results": {"notes": ["Every transition is moved up by 0.42 eV, which makes the least direct gap 3.79 eV, as in HSE06. That is also its band gap.", "The transition across r²SCAN+rVV10's least direct gap, at Γ, is weak: its Kane energy 2|p|²/m is 0.03 eV, as a mean over polarisations (0.05 across c and 0.00 along c). That is summed over the 2 transitions within about 0.03 eV of the lowest. The first transition at that point whose mean Kane energy is 1 eV or more lies 0.20 eV higher.", "Some polarisation reaches 1 per μm at 3.96 eV, and at 4.09 eV all of them do, a spread of 0.13 eV. By axis, it is first reached at 4.09 eV across c and 3.96 eV along c.", "Up to 11 eV, the mean ε₂, smoothed by 0.1 eV, has peaks of 4.4 at 4.6 eV and 6.3 at 7.2 eV.", "Spin–orbit coupling, which is left out, narrows the least direct gap by 0.26 eV, and may move the onsets by as much.", "The remaining notes are on the crystal's structure and ground state.", "Another structure of this formula, one from our own calculations in space group Cm, lies 6 meV per atom below the crystal."]}, "run_times": {"this_property": ["HSE06 single point with band energies (9 atoms, 16 k-points, bands at 2 k-points): 12 s on 16 vCPUs (AMD EPYC).", "r²SCAN+rVV10 single point with independent-particle optics (9 atoms, 75 k-points, 141 bands, k·p interpolation between the k-points): 96 s on 4 vCPUs (Intel Xeon).", "r²SCAN+rVV10 single point with independent-particle optics (9 atoms, 75 k-points, 1 k-point for the optics, 38 empty bands): 59 s on 4 vCPUs (Intel Xeon).", "Together these used 14 vCPU-minutes."]}}